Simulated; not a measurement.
{"formula": "Tl3F4", "space_group": "R-3m", "property": "effective masses", "method": {"name": "r²SCAN without spin–orbit coupling or phonons, as the bare bands' conductivity masses, averaged over each edge's carriers at 300 K", "program": "The DFT code and BoltzTraP2 26.3.1", "known_error": "We have no test on bands as narrow as its holes', whose masses depend strongly on the functional, and whose real carriers often hop as small polarons, while in our tests the electrons' masses of 12 semiconductors were 8% off HSE06's."}, "notes": ["A carrier's mass is the harmonic mean over directions.", "The distance to the next band is the least at one k-point, among the states within 0.1 eV of the edge.", "Spin–orbit coupling on its heavy atoms can change the masses markedly.", "Coordinates of k are in the reciprocal axes of the conventional cell.", "The remaining notes are on the crystal's structure and ground state.", "The gap of a halide in r²SCAN is typically 25 to 35% too narrow, by our tests."], "values": {"electron_mass_mₑ": 2.1, "electron_masses_by_direction_mₑ": {"in the ab plane": 1.8, "along c": 3.0}, "electron_density_of_states_mass_mₑ": 6.1, "effective_density_of_conduction_states_at_300_K_per_cm3": 3.7e+20, "conduction_bottom_at": "zone-boundary point k = (0, 0.5, 1)", "distance_to_the_next_conduction_band_eV": 1.16, "hole_mass_mₑ": 7.3, "hole_masses_by_direction_mₑ": {"in the ab plane": 6.8, "along c": 8.6}, "hole_density_of_states_mass_mₑ": 13, "effective_density_of_valence_states_at_300_K_per_cm3": 1.1e+21, "valence_top_at": "Γ", "distance_to_the_next_valence_band_eV": 0.0}, "structure": {"cell": {"a": 7.746, "c": 18.89}, "sites": [["Tl", "3a", 0, 0, 0], ["Tl", "6c", 0, 0, 0.3747], ["Tl", "9d", 0.5, 0, 0.5], ["F", "6c", 0, 0, 0.2487], ["F", "18h", 0.1326, 0.8674, 0.0672]], "relaxed_in": "r²SCAN", "starting_structure": "a calculated one from the Alexandria database"}, "ground_state": {"method": "r²SCAN", "program": "dft", "energy_above_hull_meV_per_atom": 57, "magnetic_order": "none"}, "run_times": {"this_property": ["r²SCAN single point with band energies, 2 runs (14 atoms, 3×3×3 k-mesh): 6 s (bands at 1 k-point) and 27 s (bands at 28 k-points) on 4 vCPUs (Intel Xeon).", "r²SCAN single point with band energies, 4 runs (14 atoms, 3×3×3 k-mesh): from 13 s (bands at 176 k-points) to 29 s (bands at 320 k-points) on 16 vCPUs (Intel Xeon), summing to 76 s.", "BoltzTraP2, band interpolation and Boltzmann transport (14 atoms, 4 bands, 361 irreducible k-points): 5 s on 4 vCPUs (AMD EPYC).", "Together these used 23 vCPU-minutes."]}}